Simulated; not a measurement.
{"formula": "GdAsS", "space_group": "Pnma", "property": "electric field gradients and quadrupole couplings", "method": {"name": "r²SCAN", "program": "dft", "known_error": "These runs use the DFT code's usual PAW data, as the ground state did."}, "notes": ["The gradients are for atoms at rest. Vzz is the tensor's principal value of largest size. A coupling is the size of eQVzz/h, for the isotope's tabulated quadrupole moment Q (Stone, IAEA, INDC(NDS)-0833, 2021).", "Spin–orbit coupling is left out, which can move the gradients at and beside Gd. In our tests it moved some heavy elements' by next to nothing, and Bi's in Bi₂Se₃ by over half.", "The gradient at Gd is less sure than the known error says: in our tests on three metals, Gd's was 0.4 to 1.6 times the measured one.", "The gradients are those of the magnetic state, whose order, uneven filling of the orbitals or slight distortion can give a site a gradient or an asymmetry that the structure's symmetry forbids. Where it makes a site's atoms differ, the largest is given. An NQR line leaves out the hyperfine field of that order, which would split it.", "The remaining notes are on the crystal's structure and ground state.", "r²SCAN can choose the wrong magnetic order in a metal."], "caution": "Some of these results are doubtful; see the notes after them.", "structure": {"cell": {"a": 17.126, "b": 3.844, "c": 3.894}, "sites": [["Gd", "4c", 0.1459, 0.25, 0.2344], ["As", "4c", 0.0018, 0.25, 0.7114], ["S", "4c", 0.3134, 0.25, 0.2371]], "relaxed_in": "r²SCAN", "starting_structure": "a calculated one from the Materials Project"}, "values": {"sites": {"Gd": {"Vzz_1e21_V_per_m2": 3.71, "asymmetry": 0.46, "isotope": "155Gd", "quadrupole_coupling_size_MHz": 114, "highest_NQR_line_MHz": 59.0}, "As": {"Vzz_1e21_V_per_m2": -30.4, "asymmetry": 0.22, "Vzz_axis": "along a", "isotope": "75As", "quadrupole_coupling_size_MHz": 228, "highest_NQR_line_MHz": 115}, "S": {"Vzz_1e21_V_per_m2": -2.4, "asymmetry": 0.21, "isotope": "33S", "quadrupole_coupling_size_MHz": 4.03, "highest_NQR_line_MHz": 2.03}}}, "ground_state": {"method": "r²SCAN", "program": "dft", "energy_above_hull_meV_per_atom": 0, "magnetic_order": "antiferromagnetic"}, "notes_on_the_results": {"notes": ["By Löwdin's projections in the DFT code, As's p orbital along the axis of Vzz holds 1.45 electrons, and the two across it 1.00 each on average. These counts move charge from anions to cations, so they compare only between sites with like neighbours, and to about 0.03 electron. In our tests such counts followed large changes of a gradient, but not always those of about 10%.", "At Gd and S, a coarser mesh of k-points may change the gradient by up to a quarter, or by 0.04 × 10²¹ V/m² where it is small.", "The remaining notes are on the crystal's structure and ground state.", "In rougher runs, whose k-points may differ, another magnetic order has nearly the lowest one's energy, and a gap in r²SCAN that is about 0.6 eV wider.", "The ground state's bands, in r²SCAN, touch or overlap only slightly, and that functional can close a real gap."]}, "run_times": {"this_property": ["r²SCAN single point with electric field gradients (24 atoms, 390 k-points, spin-polarised): 7.1 min on 16 vCPUs (Intel Xeon).", "r²SCAN single point with electric field gradients on a coarser k-mesh as a check (24 atoms, 180 k-points, spin-polarised): 88 s on 16 vCPUs (Intel Xeon).", "r²SCAN single point (24 atoms, 180 k-points, spin-polarised): 1.7 min on 16 vCPUs (AMD EPYC).", "Together these used 2.7 vCPU-hours."]}}